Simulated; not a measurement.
{"step": "H in the O vacancy + H on a nearby anion → the vacancy + H₂, in a cell of charge +2", "site": "a vacancy of O", "place": "3.1 Å into the amorphous Al₂O₃ from interface 1, β-Ga₂O₃(-201) under amorphous Al₂O₃", "stack": "amorphous Al₂O₃ on β-Ga₂O₃(-201)", "series": ["the reactions of one O vacancy (at O211, a vacancy of O) in a stack of amorphous Al₂O₃ on β-Ga₂O₃(-201), by the reagent", "the step H in the O vacancy + H on a nearby anion → the vacancy + H₂, in a cell of charge +2, at the O vacancy of amorphous Al₂O₃ in a stack of amorphous Al₂O₃ on β-Ga₂O₃(-201), by its depth at interface 1, β-Ga₂O₃(-201) under amorphous Al₂O₃"], "model": "The clean cell has 270 atoms and is 10.6 × 10.6 Å in the plane. It repeats 14 Å of β-Ga₂O₃ and 11 Å of amorphous Al₂O₃, with no vacuum. The periodic stack has 14 Å of β-Ga₂O₃(-201), at its own lattice, and 11 Å of amorphous Al₂O₃, with two abrupt interfaces and no hydrogen. The glass was melted and quenched between the crystal's faces, with springs to keep the crystal whole, on the learned potential NEP89, and then annealed on the learned potential PET-MAD, while a restraint kept the layers from polarising along the normal. This one was chosen from 8 that r²SCAN relaxed, by their energies, gaps, built-in fields and odd coordinations. r²SCAN aged it by keeping whichever of 350 local disturbances lowered it, and relaxed its atoms and its period. It keeps a mean in-plane tension of 4 GPa, the interfaces' own included. It is one model of many possible local structures. The Al₂O₃ has partly ordered, following the crystal, with its O in five planes, so it is no true glass, though its band edges are taken as the glass's.", "method": "Plane-wave PAW DFT in our DFT code, with waves that fade out about a cutoff of 510 eV and end at 561, the one k-point (¼, ¼, ¼) and 0.01 eV of Gaussian smearing. A model of springs sketched routes for this step, with its possible partners and the sides from which they meet. A learned potential followed those, and proposed 4 routes. The meta-GGA r²SCAN took a single point at each one's top, and relaxed the ends of the lowest 2, with all atoms free in a fixed lattice. It ran a climbing-image nudged elastic band of five inner images on 1 of them. The screened hybrid HSE06 then relaxed that route's ends and band again. The values in the double range-separated hybrid HISS are single points on HSE06's structures. A charge's periodic images are removed by this study's own solution of Komsa and Pasquarello's model for layered dielectrics. A band edge is the bulk's in the same functional, lined up by the potential in its layer. Every functional's start, top and end were solved with a search for lower electronic states. This is one step at one site of one model, and another mechanism can be lower. The energies have no vibrations, tunnelling or temperature.", "known_errors": "Against 10 measured activation energies of H₂'s reaction with dangling bonds and of the H's loss, with zero-point terms, HSE06 was 0.35 eV off on average (16% of their size). That missed our marks, but beat predicting no change between like cases. The others' mean misses were: HISS 0.36 eV (17%), r²SCAN 0.39 eV (18%). At the Si and Ge of a channel, its barriers counted from H₂ in the gas were on average 0.33 eV too low (21%), and its energies to free an H atom 0.48 eV too high (18%). Some of the measured barriers count from H₂ dissolved in the oxide, which could move that first error by 0.1 eV (6%) either way. Those are all in Si, SiGe, SiC or SiO₂, and no other material's, passivant's or step's energy was checked. In 162 cases drawn at random, a wider search from another seed found a top over 0.1 eV lower in r²SCAN for 11, by up to 1.05 eV (65% of its barrier). In 124 cases, VASP's r²SCAN barrier on the same structures differed by 0.01 eV on average (0.9%).", "conventions": "The reaction energy is the end's less the start's. Each is this route's own local minimum, with the reactants or the products side by side, and their lowest form can lie well under it. Atoms keep their numbers in the clean stack, but for added ones and the site's own H, which follow those, and z runs across the layers. Each near atom is given in one periodic image, so a bond may cross the cell's edge. An IAO charge is an atom's charge in our DFT code's intrinsic atomic orbitals. This thin cell's gap is wider than the bulk's, so it can hold a carrier on atoms that it would leave in a thick layer.", "bonds_in_HSE06": {"broken": ["Al152–O233", "O261–H272"], "formed": ["Al181–O233", "H271–H272"]}, "barrier_eV": {"HSE06": 0.17, "HISS": 0.18, "r²SCAN": 0.13}, "reverse_barrier_eV": {"HSE06": 0.22, "HISS": 0.24, "r²SCAN": 0.27}, "reaction_energy_eV": {"HSE06": -0.06, "HISS": -0.06, "r²SCAN": -0.14}, "agreement_of_the_functionals": {"spread_of_the_barrier": "0.05 eV, or 29% of HSE06's barrier", "all_give_the_reaction_energy_one_sign": true}, "paths": {"HSE06": {"distance_along_it_angstrom": [0.0, 0.44, 1.01, 1.09, 1.47, 2.26, 2.27], "uncorrected_energy_eV": [0.0, 0.04, 0.11, 0.12, 0.18, -0.05, -0.05], "lengths_angstrom": {"Al152–O233": [2.02, 2.05, 2.32, 2.38, 2.57, 2.59, 2.59], "Al152–H271": [2.58, 2.75, 2.86, 2.88, 2.92, 3.11, 3.11], "Al162–H271": [2.64, 2.69, 2.74, 2.74, 2.76, 2.49, 2.49], "Al181–O233": [2.42, 2.46, 2.25, 2.21, 2.06, 1.97, 1.97], "Al181–H271": [1.67, 1.65, 1.66, 1.66, 1.72, 1.96, 1.96], "O261–H272": [0.98, 0.98, 1.02, 1.03, 1.23, 1.97, 1.97], "H271–H272": [2.0, 1.65, 1.28, 1.25, 0.97, 0.76, 0.76]}}, "r²SCAN": {"distance_along_it_angstrom": [0.0, 0.53, 0.91, 1.45, 1.8, 2.1, 2.41], "uncorrected_energy_eV": [0.0, 0.06, 0.09, 0.14, 0.01, -0.11, -0.13], "lengths_angstrom": {"Al152–O233": [2.03, 2.06, 2.14, 2.49, 2.54, 2.56, 2.54], "Al152–H271": [2.52, 2.74, 2.8, 2.88, 2.91, 3.0, 3.09], "Al162–H271": [2.62, 2.68, 2.73, 2.74, 2.68, 2.56, 2.46], "Al181–O233": [2.37, 2.43, 2.37, 2.1, 2.03, 1.99, 1.98], "Al181–H271": [1.68, 1.65, 1.66, 1.71, 1.82, 1.92, 1.97], "O261–H272": [0.99, 0.99, 1.02, 1.18, 1.57, 1.83, 2.01], "H271–H272": [2.06, 1.64, 1.32, 1.02, 0.81, 0.77, 0.76]}}}, "hydrogen's_vibrations_in_r²SCAN": {"moving_atoms_with_all_others_held": ["H271", "H272"], "harmonic_modes_per_cm": {"start": [780, 847, 984, 1215, 1518, 3212], "top": [505, 675, 1224, 1376, 1624, 1767], "end": [379, 473, 609, 832, 1157, 4092]}, "note": "The top's unstable mode needs atoms that are held here, so it isn't among these, and the top's zero-point term keeps a mode too many.", "zero_point_energy_to_add_eV": {"barrier": {"H": -0.086, "D": -0.061}, "reverse_barrier": {"H": -0.023, "D": -0.016}, "reaction_energy": {"H": -0.063, "D": -0.044}}}, "rates": {"about": "Estimates as (kT/h) exp(−barrier/kT), with any zero-point term above, and with no entropy or tunnelling. They are for atoms that already lie as at that end, so the supply of a reactant isn't in them. A barrier under 0.15 eV has none, nor has a path with no top between its ends, or an end that is held or that lies over a dip. The isotope ratio is from the harmonic partition functions of the modes above. An error of 0.1 eV is a factor of 18 at 125 °C, and of 6 at 400 °C.", "reverse at 125 °C": {"log10_per_second": {"HSE06": 10.4, "HISS": 10.2, "r²SCAN": 9.8}, "spread_in_decades": 0.6, "rate_over_that_with_D_for_every_moving_H": 1.6}, "reverse at 400 °C": {"log10_per_second": {"HSE06": 11.7, "HISS": 11.5, "r²SCAN": 11.3}, "spread_in_decades": 0.4, "rate_over_that_with_D_for_every_moving_H": 1.4}}, "electrons_in_HSE06": {"gap of β-Ga₂O₃, eV": 4.19, "start": {"iao_charges": {"H271": -0.29, "H272": 0.39, "Al162": 1.34, "Al181": 1.12, "Al152": 1.31, "O261": -0.76}, "localised orbitals over the valence edge of β-Ga₂O₃": [{"eV": 0.13, "spin": "both", "filling": 1.0, "largest_shares": {"O234": 0.26, "H271": 0.18, "O248": 0.18}}, {"eV": 0.17, "spin": "both", "filling": 1.0, "largest_shares": {"H271": 0.3, "O234": 0.23, "O253": 0.05, "O248": 0.05}}]}, "top": {"iao_charges": {"H271": -0.2, "H272": 0.26, "Al162": 1.34, "Al181": 1.19, "Al152": 1.35, "O261": -0.84}}, "end": {"iao_charges": {"H271": 0.04, "H272": 0.08, "Al162": 1.33, "Al181": 1.26, "Al152": 1.32, "O261": -0.91}}}, "ends_in_HSE06": {"start": [{"atom": "H271", "bonds_angstrom": {"Al181": 1.671}}, {"atom": "H272", "bonds_angstrom": {"O261": 0.982}}, {"atom": "Al162", "bonds_angstrom": {"O230": 1.869, "O259": 1.871, "O262": 1.899, "O270": 1.903, "O231": 1.92}}, {"atom": "Al181", "bonds_angstrom": {"H271": 1.671, "O250": 1.847, "O240": 1.901, "O253": 1.927, "O210": 1.971}}, {"atom": "Al152", "bonds_angstrom": {"O255": 1.798, "O261": 1.809, "O266": 1.856, "O217": 1.94, "O233": 2.017}}, {"atom": "O261", "bonds_angstrom": {"H272": 0.982, "Al152": 1.809, "Al175": 1.815}, "bond_angles_degrees": [98.6, 109.4, 119.1]}], "end": [{"atom": "H271", "bonds_angstrom": {"H272": 0.763}}, {"atom": "H272", "bonds_angstrom": {"H271": 0.763}}, {"atom": "Al162", "bonds_angstrom": {"O259": 1.831, "O230": 1.882, "O262": 1.888, "O231": 1.914, "O270": 1.917}}, {"atom": "Al181", "bonds_angstrom": {"O240": 1.811, "O250": 1.891, "O210": 1.894, "O253": 1.918, "O233": 1.973}}, {"atom": "Al152", "bonds_angstrom": {"O261": 1.724, "O255": 1.792, "O217": 1.793, "O266": 1.816}, "bond_angles_degrees": [92.4, 97.7, 102.8, 103.8, 111.4, 138.1]}, {"atom": "O261", "bonds_angstrom": {"Al152": 1.724, "Al175": 1.775}, "bond_angles_degrees": [113.1]}]}, "near_atoms_in_HSE06_angstrom": {"start": {"H272": [0.52, -0.92, 0.21], "H271": [-0.15, 0.93, -0.16], "O261": [-0.29, -1.47, 0.22], "Al181": [1.24, 1.24, -1.03], "Al175": [-0.93, -0.97, 1.85], "Al152": [-1.28, -1.12, -1.25], "O233": [0.54, -0.83, -2.07], "O210": [2.15, -0.3, -0.19], "O230": [-1.99, 0.41, 1.82], "O248": [0.53, -0.86, 2.72], "Al179": [1.93, -1.87, -1.35], "O253": [0.07, 2.23, -2.2], "O255": [-2.16, 0.13, -2.2], "O270": [-0.1, 2.76, 1.77], "Al162": [-1.88, 2.21, 1.36], "O250": [1.98, 2.63, -0.05], "Al166": [1.64, 2.56, 1.67], "O217": [-2.89, -1.54, -0.26], "Al186": [3.15, -1.19, 0.98], "Al153": [-1.58, 1.74, -2.74], "O266": [-1.48, -2.81, -2.0], "O212": [-1.4, -2.52, 2.55], "O240": [2.85, 1.3, -2.04], "O269": [2.81, -2.72, 0.1], "O262": [-3.52, 2.03, 0.43], "O231": [-1.72, 3.79, 0.28], "Al154": [4.03, 0.14, -1.29], "Al193": [-0.36, -4.14, -1.0], "Al164": [-3.43, 0.56, 2.93], "Al163": [-0.32, 4.44, 1.12], "O259": [-2.72, 2.39, 3.02], "Al194": [-3.27, -3.2, -1.09]}, "top, those over 0.1 Å from the start": {"H272": [0.0, 0.0, 0.0], "H271": [0.06, 0.97, -0.04], "O261": [-0.36, -1.16, 0.13], "Al181": [1.35, 1.15, -1.16], "Al152": [-1.54, -1.21, -1.14], "O233": [0.77, -0.59, -2.09], "O210": [2.33, -0.19, -0.22], "O217": [-3.0, -1.63, -0.21], "O240": [2.94, 1.36, -2.09], "Al194": [-3.37, -3.28, -1.07]}, "end, those over 0.1 Å from the start": {"H272": [-0.02, 0.5, -0.02], "H271": [-0.07, 1.26, 0.04], "O261": [-0.28, -1.44, 0.06], "Al181": [1.41, 1.16, -1.25], "Al175": [-0.82, -1.03, 1.7], "Al152": [-1.52, -1.23, -1.12], "O233": [0.77, -0.5, -2.09], "O210": [2.28, -0.15, -0.19], "Al179": [1.8, -1.77, -1.22], "O217": [-3.01, -1.62, -0.21], "O240": [2.99, 1.37, -2.11], "Al194": [-3.39, -3.27, -1.08]}}, "run_times": ["r²SCAN relaxation in our DFT code (270 atoms): 60 s on 16 vCPUs (AMD EPYC).", "r²SCAN single point with a search for lower states in our DFT code, 4 runs (270 to 271 atoms): 108 to 189 s each on 16 vCPUs (AMD EPYC, Intel Xeon).", "sketches of the reaction's routes from a model of springs: 5 s on 2 vCPUs (AMD EPYC).", "searches for saddles and their ends with a learned potential, and not DFT (271 atoms): 53 s on one shared H100.", "r²SCAN single point in our DFT code, 4 runs (271 atoms): 43 to 115 s each on 16 vCPUs (AMD EPYC, Intel Xeon).", "r²SCAN relaxation of a reaction's end in our DFT code, 4 runs (271 atoms): 109 to 221 s each on 16 vCPUs (Intel Xeon).", "r²SCAN elastic band in our DFT code (271 atoms): 2,425 s on 16 vCPUs (Intel Xeon).", "HSE06 relaxation in our DFT code (270 atoms): 278 s on 16 vCPUs (AMD EPYC).", "HSE06 single point with a search for lower states in our DFT code, 4 runs (270 to 271 atoms): 558 to 889 s each on 32 vCPUs (AMD EPYC).", "HSE06 relaxation of a reaction's end in our DFT code, 2 runs (271 atoms): 273 to 471 s each on 16 vCPUs (AMD EPYC, Intel Xeon).", "HSE06 elastic band in our DFT code (271 atoms): 2,322 s on 32 vCPUs (Intel Xeon).", "HISS single point with a search for lower states in our DFT code, 4 runs (270 to 271 atoms): 734 to 1,756 s each on 32 vCPUs (AMD EPYC, AMD EPYC 9755, Intel Xeon).", "r²SCAN displacements of hydrogen in our DFT code, 3 runs (271 atoms): 393 to 1,264 s each on 16 vCPUs (Intel Xeon)."]}